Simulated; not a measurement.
{"film": "amorphous In–Ga–Zn oxide (In:Ga:Zn = 3:2:1)", "defect": "two H in an oxygen vacancy", "series": "Pairs of H in oxygen vacancies in amorphous In–Ga–Zn oxide (In:Ga:Zn = 3:2:1), from site to site", "method": "Plane-wave PAW DFT in our DFT code, at the one k-point (¼, ¼, ¼) and at the film's own fixed lattice. r²SCAN found the structures, with the middle of a smooth cutoff at 330 eV in the searches and then at 540 eV. HSE06, DD-PBE0 and HISS are single points at those structures, at 510 eV. DD-PBE0 has 1/ε∞ = 0.267 of exact exchange, by the film's calculated ε∞, and HISS is a double range-separated hybrid. An even number of electrons was relaxed without spin, and then tested for a lower magnetic state in r²SCAN, but in the hybrids only at saddles with a narrow gap. \"HSE06, relaxed\" is no single point, but has each structure converged again in HSE06. At each charge DFT relaxed starting structures about the site, and for a full shell that stayed there a learned potential proposed more. The lowest form at the site was taken, which needn't be the lowest in the cell. Where hops were searched, it then settled, step by step, into any lower minimum that it reaches with its electrons kept, either over less than 0.2 eV or, if that minimum is no hop away, by a way no higher than its lowest hop. Values are for the settled form unless they say otherwise. At charge 0 only forms with both H on metals were searched, and others may lie lower. At +2, which was searched less widely, the pair is H₂, or one H on metal with a hydroxyl near it. A formation energy has the Fermi level at the conduction edge, counts O from ½O₂ and H from ½H₂ at rest, and has Kumagai and Oba's correction for a charge's images. A level (q/q′) is the Fermi level at which those charges tie. Levels are counted from the same method's conduction edge in the perfect cell, with its atoms at rest, so a negative one is in the gap and a positive one in the band. That edge is at Γ, from a 2×2×2 mesh. Electrons that spread over more than a quarter of the atoms are the band's, and give no value. Atoms' shares and charges, lengths and harmonic wavenumbers are r²SCAN's. A free energy adds the ideal gas and three modes for each atom that comes or goes, and no other change in the film's vibrations or edges. To see whether the glass itself had relaxed, each full shell's form was undone, with any missing O put back in the best of up to 25 holes. A form one hop away wasn't, and may include such a gain. It's the end of one of the lowest few hops, and others may end lower. In, Ga and Zn count as bonded to O within 2.65, 2.35 and 2.5 Å, and to H within 2.45, 2.2 and 2.25. A bond to O is broken or made if it passes that by 0.15 Å on both sides. Coordinates are in Å from the O, the vacant site, the H or the middle of two H.", "film's_making": "The film is modelled by 8 cubic, periodic and stoichiometric cells of 174 atoms, with no surface and no hydrogen of their own. A learned potential cooled each from a melt, at 10 K/ps from 1,900 to 700 K, at no pressure. r²SCAN relaxed the cells to zero pressure, though a cube keeps a shear stress of about 1 GPa, and aged them: it put a vacancy (neutral, and +2) or a proton at each O, or a hydride beside each metal atom, relaxed, undid that and relaxed again, and kept any form that was over 0.04 eV lower with no O–O or metal–metal bond. A wider search can still find lower ones. A sputtered or ALD film isn't made so, and its structure may differ.", "known_errors": "At 34 sites r²SCAN's search was repeated with twice the effort and another seed. Of their 60 forms, 49 kept their energy within 0.05 eV. Seven came out lower, by up to 0.4 eV (about 30% of r²SCAN's gap), and four higher, by up to 0.75. Forms in five compositions were relaxed again in cells eight times as large, in r²SCAN at the lower cutoff and with no new search. Some bare vacancies then gave their electrons to the band, and fell by 0.4 to 1.5 eV (30% of r²SCAN's gap or more), so the small cell can hold forms that a film wouldn't. They were all three neutral ones whose filled level lay within 0.3 eV of the conduction edge, three of 13 from there to 0.7, and seven of nine at +1 within 0.6, but none of 13 deeper forms. With electrons kept at the defect, 39 levels moved by 0.05 eV (root mean square; 4% of that gap), and 81 formation energies by 0.06, but 20 others, in which more than five atoms move over 0.5 Å, by 0.18 (15%). At the same structures, 16 r²SCAN levels differed in VASP by 0.04 eV, and 40 formation energies by 0.07 (root mean squares; 3 and 5% of the gap). From each method's conduction edge, 29 levels lay on average 0.57 eV higher in r²SCAN than in the RPA with G₀W₀'s edge, and 0.40 higher in HSE06 (19 and 14% of G₀W₀'s gap). DD-PBE0's and HISS's differed from the RPA's by 2 and 5% of it (root mean squares), though their gaps are 17% wider.", "lab_check": "We found no measured thermodynamic level or formation energy of this defect in an amorphous film, so those and their trends with composition are unchecked. HSE06's gap of amorphous InGaZnO₄ is 21% under measured ones, and DD-PBE0's and HISS's are 8 to 9% over.", "cell": {"atoms": "In36 Ga24 Zn12 O102", "side_Å": 13.07, "film's_density_g/cm³": 6.15}, "site": "cell 7, site 80 (In2Ga2), an O that was chosen at random, apart from its cell's others", "that_O_in_the_perfect_film": {"its_metals_(and_how_many_O_each_has)": "Ga at 1.88 Å (4 O), Ga at 1.89 Å (4 O), In at 2.25 Å (6 O), In at 2.29 Å (6 O)", "Bader_charge_e": -1.33, "electron's_potential_energy_over_the_mean_at_O_eV": -0.44, "atoms_within_3.5_Å_xyz": "O 0.00 0.00 0.00; Ga 0.39 1.65 0.81; Ga 1.09 -1.19 0.98; In -2.22 -0.33 -0.12; In 0.61 -0.90 -2.02; O 1.29 -2.33 -0.53; O -0.10 -1.75 2.19; O 1.72 2.29 -0.36; O -1.62 -0.91 -2.21; O -0.82 2.77 -0.04; O 0.06 0.99 -2.74; O 0.70 1.24 2.56; O 2.85 -0.69 1.04; O -2.48 0.26 1.87; O -2.15 -2.44 -0.06; O 2.73 -0.26 -1.78"}, "cell's_gap_eV": {"r²SCAN": 1.29, "HSE06": 2.39, "DD-PBE0": 3.25, "HISS": 3.32, "HSE06, relaxed": 2.43}, "calculated_static_permittivity_in_the_correction": 14.0, "charges": [{"charge": "+2", "starting_structures": "31, of which 1 went to another place or bonding", "hydrogen_is": "one H on metal and a hydroxyl", "hydrogen": [{"nearest_O_Å": 0.974, "next_O_Å": 1.9, "between_those_O_Å": 2.8, "nearest_O's_metals": "Ga at 1.96 Å (5 O), In at 2.21 Å (5 O), In at 2.46 Å (6 O)", "other_H_Å": 2.675, "Bader_charge_e": 0.61}, {"nearest_O_Å": 2.603, "its_metals": "Ga at 1.64 Å (3 O), In at 2.29 Å (5 O)", "other_H_Å": 2.675, "Bader_charge_e": -0.49}], "from_the_chosen_site_Å": 1.41, "film's_change": {"furthest_move": "Ga by 0.77 Å", "move_over_0.5_Å": "1 Ga", "bonds_made": "1 Ga–O"}, "atoms_within_3.5_Å_xyz": "H -0.59 -1.17 0.27; H 0.59 1.17 -0.27; O 0.51 -0.54 1.69; O -1.40 -1.19 -0.26; In -1.68 0.99 -0.55; Ga 2.16 -0.62 0.98; O 2.01 -1.17 -0.87; O -0.87 0.24 -2.46; O -1.76 1.43 1.47; In 1.40 0.17 -2.39; Ga 1.06 2.58 0.42; Ga 0.26 -2.47 2.43; O 1.40 2.31 2.20; O -1.71 -2.07 2.23", "H's_wavenumbers_cm⁻¹": [3553, 1596, 1030, 788, 701, 608], "formation_energy_eV": {"r²SCAN": 2.67, "HSE06": 2.86, "DD-PBE0": 3.61, "HISS": 3.9, "HSE06, relaxed": 2.95}, "of_which_the_images'_correction_in_r²SCAN_eV": 0.37, "to_add_for_a_free_energy_eV": {"for its H, against 0.05 bar of H₂": {"100 °C": 0.74}, "note": "Those two gases can't be in equilibrium together. In H₂, water sets a far lower potential for O, which wasn't calculated."}}, {"charge": "+1", "starting_structures": "2, of which 1 trapped their charge elsewhere in the film and 1 gave electrons to the conduction band", "no_form": "r²SCAN found none here, and the hybrids weren't tried."}, {"charge": "0", "starting_structures": "39", "hydrogen_is": "two H on metals", "hydrogen": [{"nearest_O_Å": 2.387, "its_metals": "Ga at 1.58 Å (3 O), Ga at 1.79 Å (3 O)", "other_H_Å": 2.175, "Bader_charge_e": -0.45}, {"nearest_O_Å": 2.46, "its_metals": "Ga at 1.68 Å (3 O), In at 1.92 Å (5 O)", "other_H_Å": 2.175, "Bader_charge_e": -0.44}], "from_the_chosen_site_Å": 0.75, "film's_change": {"furthest_move": "Ga by 1.90 Å", "move_over_0.5_Å": "1 Ga, 6 In and 7 O", "bonds_broken": "8 In–O, 2 Ga–O and 1 Zn–O", "bonds_made": "8 In–O, 3 Ga–O and 2 Zn–O"}, "atoms_within_3.5_Å_xyz": "H 1.04 0.19 0.28; H -1.04 -0.19 -0.28; Ga 0.07 -1.33 0.27; Ga 1.29 1.64 0.82; O 0.63 0.71 -2.40; O 0.27 -1.51 2.12; O 1.68 -1.96 -0.56; O 0.01 2.75 0.00; In -2.85 -0.09 0.34; O -1.16 -2.64 -0.30; O -2.11 0.47 2.16; In 1.92 -0.92 -2.48; O 1.52 1.48 2.63; O 2.52 2.30 -0.44", "H's_wavenumbers_cm⁻¹": [2038, 1508, 1076, 820, 709, 602], "formation_energy_eV": {"r²SCAN": 4.16, "HSE06": 4.12, "DD-PBE0": 4.14, "HISS": 4.45, "HSE06, relaxed": 4.08}, "a_lower_form_one_hop_away": {"hop": "from two H on metals to one H on metal and a hydroxyl", "barrier_in_r²SCAN_eV": 1.09, "formation_energy_eV": {"r²SCAN": 3.69, "HSE06": 3.53, "DD-PBE0": 3.57, "HISS": 4.01, "HSE06, relaxed": 3.52}}, "to_add_for_a_free_energy_eV": {"note": "Those two gases can't be in equilibrium together. In H₂, water sets a far lower potential for O, which wasn't calculated."}}], "level_(+2/0)_from_the_conduction_edge_eV": {"r²SCAN": 0.74, "HSE06": 0.63, "DD-PBE0": 0.26, "HISS": 0.28, "HSE06, relaxed": 0.57}, "that_level_with_the_lower_forms_one_hop_away_eV": {"r²SCAN": 0.51, "HSE06": 0.33, "DD-PBE0": -0.02, "HISS": 0.06, "HSE06, relaxed": 0.29}, "stable_charge_at_the_conduction_edge,_before_any_hop": {"r²SCAN": "+2", "HSE06": "+2", "DD-PBE0": "+2", "HISS": "+2", "HSE06, relaxed": "+2"}, "those_methods_agree_on_it": true, "formation_energy_of_this_site's_vacancy_with_no_H,_before_any_settling_elsewhere,_by_charge_eV": {"+2": {"r²SCAN": 4.0, "HSE06": 4.21, "DD-PBE0": 5.0, "HISS": 5.49, "HSE06, relaxed": 4.24}, "0": {"r²SCAN": 3.92, "HSE06": 3.8, "DD-PBE0": 3.85, "HISS": 4.29, "HSE06, relaxed": 3.77}}, "energy_of_filling_it_from_H₂,_for_each_H,_with_electrons_at_the_conduction_edge_eV": {"from charge 0 to 0": {"r²SCAN": 0.12, "HSE06": 0.16, "DD-PBE0": 0.14, "HISS": 0.08, "HSE06, relaxed": 0.16}, "from charge +2 to 0": {"r²SCAN": 0.08, "HSE06": -0.05, "DD-PBE0": -0.43, "HISS": -0.52, "HSE06, relaxed": -0.08}}, "notes": ["At charge 0, the film doesn't go back once the defect is undone, but in r²SCAN stays 0.24 eV over where it began.", "In DD-PBE0, the other charge is the stable one after that hop."], "note_on_the_runs": "A run of rough relaxations has up to four, with the time of all and the steps of the longest.", "run_times": ["rough r²SCAN relaxations of a search, in our DFT code, 35 runs (174 to 175 atoms): 86 to 2,089 s each on 4 vCPUs (AMD EPYC, Intel Xeon).", "relaxations with a learned potential, and not DFT, 2 runs (175 atoms): 6 to 7 s each on one shared H100.", "r²SCAN relaxation and single point, in our DFT code, 3 runs (174 to 175 atoms): 189 to 351 s each on 8 vCPUs (AMD EPYC).", "single points in HSE06, DD-PBE0, HISS, with the search for lower states, in our DFT code, 2 runs (175 atoms): 42 to 48 s each on one H100.", "HSE06 relaxation and single point, in our DFT code, 2 runs (175 atoms): 24 to 31 s each on one H100.", "r²SCAN force constants by finite differences, in our DFT code, 3 runs (174 to 175 atoms): 235 to 1,230 s each on 8 vCPUs (AMD EPYC).", "the molecule O₂ in each method, in our DFT code (2 atoms): 291 s on 8 vCPUs (AMD EPYC).", "the molecule H₂ in each method, in our DFT code (2 atoms): 179 s on 8 vCPUs (AMD EPYC).", "rough r²SCAN relaxations of a search, in our DFT code (174 atoms): 15 s on one H200.", "r²SCAN relaxation and single point, in our DFT code (174 atoms): 17 s on one H200.", "single points in HSE06, DD-PBE0, HISS, with the search for lower states, in our DFT code (174 atoms): 40 s on one H200.", "HSE06 relaxation and single point, in our DFT code (174 atoms): 29 s on one H200.", "single points in r²SCAN, HSE06, DD-PBE0, HISS, with the search for lower states, in our DFT code (174 atoms): 172 s on one H200.", "single points in HSE06, with the search for lower states, in our DFT code (174 atoms): 41 s on one H200."]}